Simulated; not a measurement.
{"formula": "La3PtO7", "space_group": "Cmcm", "property": "magnetic ground state among collinear orders", "method": {"name": "r²SCAN", "program": "dft", "known_error": "On oxides and halides that come out as metals without a U in our tests, it told rightly whether a magnet has a net moment or is an antiferromagnet in 25 of 44, and gave moments to 32 of 38 that have no magnetic order. Its competing phases and elements may have used one too. Put on one zero, their energies agreed within 0.13 meV per atom in nine of ten, but about one magnetic run in fifty ended in another state."}, "notes": ["The moments are spins alone, and a site's is that within a sphere whose radius is about 0.4 of its atom's shortest bond.", "A label such as O1 counts that element's sites, in the structure's order.", "The values with spin–orbit coupling rest on a further run, with no atom moved and the spins started along c. All the others leave it out.", "Without a U, r²SCAN can turn an insulating oxide or halide with moments into a metal.", "The magnetic orders were compared without spin–orbit coupling, which is strong on Pt, and can change which is lowest.", "r²SCAN can give a metal moments that are too large, or that the real one lacks, and can choose the wrong order."], "caution": "Some of these results are doubtful; see the notes after them.", "values": {"magnetic_order": "ferromagnetic", "kind_of_order_is_decided_in_this_method": true, "net_moment_μB_per_formula_unit": 1.0, "magnetisation_T": 0.073, "site_moments_μB": {"Pt": 0.31, "O1": 0.07, "O3": 0.12}, "spin_polarisation_at_fermi_level_percent": -98, "whole_band_gap_of_the_insulating_spin_eV": 1.71, "with_spin_orbit": {"sizes_of_spin_moments_μB": {"Pt": 0.16}, "net_spin_moment_μB_per_formula_unit": 0.52}, "without_it_on_the_same_k_points": {"sizes_of_spin_moments_μB": {"Pt": 0.3}, "net_spin_moment_μB_per_formula_unit": 1.0}, "list_of_orders": [{"order": "parallel spins", "energy_meV_per_magnetic_atom": 0}, {"order": "spins opposed in none of the Pt–Pt pairs at 3.80 Å and 1/4 at 6.76 Å", "energy_meV_per_magnetic_atom": 5.1}, {"order": "spins opposed in none of the Pt–Pt pairs at 3.80 Å and half at 6.76 Å", "energy_meV_per_magnetic_atom": 10.8}, {"order": "spins opposed in none of the Pt–Pt pairs at 3.80 Å and all at 6.76 Å", "energy_meV_per_magnetic_atom": 11.2}, {"order": "spins opposed in all of the Pt–Pt pairs at 3.80 Å and none at 6.76 Å", "energy_meV_per_magnetic_atom": 21}]}, "structure": {"cell": {"a": 11.251, "b": 7.487, "c": 7.594}, "sites": [["La", "4a", 0, 0, 0], ["La", "8g", 0.2216, 0.3144, 0.25], ["Pt", "4b", 0, 0.5, 0], ["O", "4c", 0, 0.4078, 0.25], ["O", "8g", 0.1305, 0.0314, 0.25], ["O", "16h", 0.1253, 0.3164, 0.5422]], "relaxed_in": "r²SCAN", "starting_structure": "a calculated one from the Alexandria database"}, "ground_state": {"method": "r²SCAN", "program": "dft", "energy_above_hull_meV_per_atom": 27}, "notes_on_the_results": {"notes": ["By their coarse meshes of k-points, the list's energies can be several meV off.", "The polarisation is averaged over about 0.1 eV, and is negative since it favours the minority spin.", "The pairs that O bridges at over 140° are Pt–O–Pt at 3.80 Å (140°).", "This is the lowest state found from 11 collinear starts. The list's distances and energies, per Pt, are from rougher runs with fewer k-points, on the structure relaxed from parallel spins. With the full k-points, and relaxed only where that promised a gain, the best other state of short period lies 11.1 meV per Pt higher. An order that turns over less often, as with two layers up and two down, lies closer to parallel spins, at +5.3 meV per Pt with the full k-points, but isn't counted as the best other state. The list leaves out further states, from +13.7 up.", "The ground state's Fermi level lies about 0.4 eV below a gap of about 1.2 eV, with 2 holes between them for every 22 atoms. It is a half-metal, with its gap in the majority spin.", "Spin–orbit coupling takes the ground state's density of states at the Fermi level from 0.40 to 0.52 per eV per atom."]}}